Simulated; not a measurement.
{"formula": "CaZn3(CO3)4", "space_group": "R32", "property": "spin–orbit splittings at the band edges", "method": {"name": "r²SCAN with spin–orbit coupling", "program": "dft", "known_error": "In our tests on 11 semiconductors with no atom heavier than tellurium, r²SCAN's split-off energies were typically 5% under the measured ones (in Carrier and Wei, arXiv:cond-mat/0403409), while its gaps are usually too narrow, and its spin splittings have had only one test against measurement (Sakano et al., arXiv:1205.3005)."}, "notes": ["The bands, and so the gap, were made self-consistent with spin–orbit coupling, with no atom moved.", "Coordinates of k are in the reciprocal axes of the conventional cell.", "The remaining notes are on the crystal's structure and ground state.", "The gap in r²SCAN is typically 20 to 30% too narrow, by our tests."], "structure": {"cell": {"a": 9.53, "c": 7.807}, "sites": [["Ca", "3a", 0, 0, 0], ["Zn", "9d", 0.5379, 0, 0], ["C", "3b", 0, 0, 0.5], ["C", "9e", 0.4581, 0, 0.5], ["O", "9e", 0.5932, 0, 0.5], ["O", "9e", 0.8651, 0, 0.5], ["O", "18f", 0.0076, 0.2054, 0.1807]], "relaxed_in": "r²SCAN", "starting_structure": "a calculated one from the Alexandria database"}, "values": {"r²SCAN_gap_without_the_coupling_eV": 4.61, "r²SCAN_gap_with_the_coupling_eV": 4.61, "valence_top_at": "zone-boundary point k = (0, 1, 0.5)", "conduction_bottom_at": "near k = (0, 0.01, 0.72)", "valence_spin_splitting_meV": 0, "valence_spin_splitting_coefficient_α_eV_Å": "under 0.05", "conduction_spin_splitting_meV": 0}, "ground_state": {"method": "r²SCAN", "program": "dft", "energy_above_hull_meV_per_atom": 16, "magnetic_order": "none"}, "notes_on_the_results": {"notes": ["Without the coupling, the valence edge at the zone-boundary point k = (0, 1, 0.5) has three levels within 292 meV. With it, the second pair of levels there lies 289 meV lower than the first, and the third 294 meV lower. The closest fit to one threefold level has a split-off energy of 6.5 meV. That doesn't count as a value, since unrelated levels can fit so small an energy by chance.", "Without the coupling, the conduction edge isn't a threefold level that lies clear of the other bands, so it gets no split-off energy.", "Spins at the valence edge: the band's two branches lie within 1 meV of each other. Near the zone-boundary point k = (0, 1, 0.5) they have no splitting that is linear in k, or one with a coefficient under 0.05 eV Å. The fit gives about 0.005, which is too small to be resolved here.", "Spins at the conduction edge: the band's two branches lie within 1 meV of each other. The edge is a valley away from the k-points at which time reversal makes them meet, so it has no linear coefficient."]}, "run_times": {"this_property": ["r²SCAN+SOC single point with band energies (20 atoms, 54 k-points, with a search for the band edges over many further k-points): 40 s on 16 vCPUs (AMD EPYC)."]}}